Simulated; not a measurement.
{"formula": "TaSeS2", "space_group": "Pnma", "property": "optical response and colour of a metal", "method": {"name": "r²SCAN", "program": "dft", "known_error": "In our tests on 21 metals, its reflectance near 633 nm missed the measured one by 4 percentage points in the median, but by 19 to 28 in copper, TiN and AuAl₂, and in an earlier test by 38 in VN."}, "notes": ["The spectrum is that of independent particles, without local fields or spin–orbit coupling. The free electrons' damping isn't calculated, but taken as 0.1 eV. The transitions between bands are smeared by 0.1 eV, and their lifetimes, which would smooth peaks and dips, are left out.", "A reflectance is a flat surface's at normal incidence, and the colour is that of its mirror reflection in daylight. They and ε are means over polarisations. The film is free-standing and has that mean ε, and the sunlight is AM1.5G. The sphere is far smaller than the wavelength, and a value for a range is a mean over photon energy.", "The lowest plasmon is taken as the first energy at which ε₁ rises through zero with an ε₂ under 2, or under 5 if that zero is sharp. The strongest peak of energy loss can lie far higher. Over 8 eV ε₁ often grazes zero, so the plasmon can be many eV wide, and another zero could have counted. Its energy hasn't been tested against measurement."], "caution": "Some of these results are doubtful; see the notes after them.", "structure": {"cell": {"a": 10.714, "b": 3.364, "c": 10.05}, "sites": [["Ta", "4c", 0.0399, 0.25, 0.1748], ["Se", "4c", 0.3412, 0.25, 0.8252], ["S", "4c", 0.1032, 0.25, 0.728], ["S", "4c", 0.3773, 0.25, 0.5134]], "relaxed_in": "r²SCAN", "starting_structure": "a calculated one from the Alexandria database"}, "values": {"unscreened_plasma_energy_of_free_electrons_eV": 3.36, "least_unscreened_plasma_energy_over_polarisations_eV": 0.57, "polarisation_of_plasmon_and_onset": "along a", "lowest_plasmon_eV": 20.48, "interband_onset_eV": null, "reflectance_percent": {"450 nm": 34, "550 nm": 34, "633 nm": 37, "650 nm": 37}, "permittivity_at_633_nm": {"ε1": 3.9, "ε2": 5.0}, "interband_ε2": {"0.5 eV": 13, "0.75 eV": 7.4, "1 eV": 9.0, "1.25 eV": 9.3, "1.5 eV": 5.3, "2 eV": 4.6, "3 eV": 5.5, "5 eV": 9.5}, "colour_CIELAB": {"L*": 65, "a*": 3, "b*": 1, "C*": 3}, "sunlight_absorbed_by_an_opaque_piece_percent": 58, "daylight_through_a_10_nm_film_percent": 57, "width_of_hyperbolic_range_eV": 1.42, "absorption_of_a_small_sphere_in_water_um2_per_um3": {"400 to 700 nm": 19, "700 to 1350 nm": 5.7}, "mean_interband_ε2_from_800_to_2500_nm": 8.3}, "ground_state": {"method": "r²SCAN", "program": "dft", "energy_above_hull_meV_per_atom": 92, "magnetic_order": "none"}, "notes_on_the_results": {"notes": ["The free electrons' plasma energy is 3.36 eV (5.6 along a, 1.3 along b and 0.6 along c). The plasmon is given for light polarised along a, where the crystal conducts best. That polarisation's ε₁ first rises through zero at 2.45 eV, but with an ε₂ of 6.0 that is too damped to count as a plasmon. The lowest zero that is sharp, or has little loss, is the plasmon at 20.48 eV.", "Up to 8 eV, the mean ε₂ of the transitions between bands has local peaks of 10 at 1.1 eV, 7.6 at 2.6 eV and 12 at 5.8 eV. For light polarised along a, the ε₂ of the transitions between bands is already over 1 at 0.3 eV, the lowest energy that is looked at, so no onset is given. A clear window, in which it stays under 1 just above the plasmon, is looked for only where the plasmon lies under 5 eV.", "At 633 nm, by axis, ε is −5.0 + 6.6i along a, 7.4 + 4.3i along b and 9.3 + 4.0i along c. Depending on the polarisation, it reflects 57% along a, 26% along b and 28% along c, a contrast of 31 points.", "Between 0.5 and 5 eV, a small sphere of it in water absorbs with its most prominent peak at 3.56 eV, where its cross-section for each volume is 26 μm² per μm³ and ε is 0.82 + 4.4i for the polarisation that absorbs most. The sphere's plasmon needs ε₁ near −3.5 and a small ε₂.", "From 0.3 eV, the lowest energy that is looked at, to 1.72 eV the crystal is hyperbolic: ε₁ is negative for one polarisation and positive for another, and in both larger in size than ε₂. The loss matters least at 0.60 eV, where ε is −101 + 34i along a, 11 + 6.5i along b and 9.2 + 2.2i along c. Its upper end is set by the negative ε₁, and just beyond it ε is −6.4 + 6.4i along a.", "Local fields would change ε most for light polarised perpendicular to its chains. Its free electrons move almost only along one direction. Such a metal often opens a gap by a Peierls distortion, which needs a larger cell or less symmetry than the relaxation allows."]}, "run_times": {"this_property": ["r²SCAN single point with independent-particle optics (16 atoms, 162 k-points, 206 bands, k·p interpolation between the k-points): 4.4 min on 4 vCPUs (Intel Xeon)."]}}